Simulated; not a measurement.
{"formula": "NaCHN4·H2O", "space_group": "Pmma", "property": "refractive index and optical absorption", "method": {"name": "r²SCAN+rVV10 by independent particles, moved to HSE06's gap, without excitons, local fields, phonons or spin–orbit coupling", "program": "dft", "known_error": "In our tests on 54 crystals with direct gaps over 1.2 eV, it missed the refractive index measured below the gap by 3% on average, while Abbe numbers were about a quarter too high, and absorption near the edge was often only half the measured."}, "notes": ["Local fields would lower the index and the absorption most for light polarised perpendicular to its layers. In our tests on four layered semiconductors, that index less the one within the layers was 0.2 to 0.6 too high, so a large birefringence may be half the real one, and a small one many times too small or of the wrong sign.", "The onsets share the error of HSE06's gap. In our tests on 19 crystals other than halides to which it gave over 6 eV, HSE06 missed the measured gap, mostly an edge of absorption, by 0.65 eV on average, and was usually too narrow.", "Coordinates of k are in the reciprocal axes of the conventional cell.", "The remaining notes are on the crystal's structure and ground state.", "The gap in r²SCAN+rVV10 is typically 20 to 30% too narrow, by our tests."], "structure": {"cell": {"a": 6.236, "b": 5.798, "c": 5.548}, "sites": [["Na", "2a", 0, 0, 0], ["C", "2f", 0.25, 0.5, 0.006], ["O", "2e", 0.25, 0, 0.6819], ["N", "4k", 0.25, 0.31, 0.1411], ["N", "4k", 0.25, 0.3877, 0.3692], ["H", "2f", 0.25, 0.5, 0.8111], ["H", "4k", 0.25, 0.1356, 0.5757]], "relaxed_in": "r²SCAN+rVV10", "starting_structure": "a measured one from the Crystallography Open Database"}, "values": {"refractive_index_at_long_wavelengths": 1.62, "electronic_permittivity": 2.61, "refractive_index_at_589_nm": 1.64, "refractive_index_at_589_nm_by_polarisation": {"along a": 1.45, "along b": 1.73, "along c": 1.71}, "birefringence_at_long_wavelengths": 0.266, "birefringence_at_589_nm": 0.281, "abbe_number": 47, "onset_of_direct_absorption_at_1_per_μm_eV": 6.63, "onset_above_band_gap_eV": 0.55, "onset_of_direct_absorption_at_10_per_μm_eV": 7.0, "direct_absorption_at_589_nm_per_μm": 0, "efficiency_of_an_ideal_solar_cell_0.5_μm_thick_by_direct_absorption_percent": 0.0}, "ground_state": {"method": "r²SCAN+rVV10", "program": "dft", "energy_above_hull_meV_per_atom": 197, "magnetic_order": "none"}, "notes_on_the_results": {"notes": ["Every transition is moved up by 1.03 eV, which makes the least direct gap 6.08 eV, as in HSE06. That is also its band gap.", "The transition across r²SCAN+rVV10's least direct gap, at the zone-boundary point k = (0, 0.5, 0), is forbidden or nearly so: its Kane energy 2|p|²/m is under 0.01 eV. The first transition at that point whose mean Kane energy is 1 eV or more lies 1.07 eV higher.", "Direct absorption that is under 1 per μm, but can still matter in a thick piece, begins at the least direct gap of 6.08 eV.", "Some polarisation reaches 1 per μm at 6.42 eV, and at 6.92 eV all of them do, a spread of 0.50 eV. By axis, it is first reached at 6.92 eV along a, 6.42 eV along b and 6.92 eV along c.", "Up to 13 eV, the mean ε₂, smoothed, has peaks of 4.9 at 7.3 eV, 3.2 at 8.6 eV, 1.1 at 9.6 eV and 1.4 at 10.7 eV.", "The remaining notes are on the crystal's structure and ground state.", "Its volume ends 6% smaller than in the measured structure from which it began. The calculation leaves out thermal and zero-point expansion."]}, "run_times": {"this_property": ["HSE06 single point with band energies (20 atoms, 36 k-points, bands at 2 k-points): 15 s on 16 vCPUs (AMD EPYC).", "r²SCAN+rVV10 single point with independent-particle optics, 2 runs (20 atoms, 96 k-points): 19 s (1 k-point for the optics, 34 empty bands) and 3.4 min (50 empty bands) on 4 vCPUs (AMD EPYC).", "Together these used 19 vCPU-minutes."]}}